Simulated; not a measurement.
{"formula": "Ba3Sc2S6", "space_group": "I4/mmm", "property": "lattice thermal conductivity", "of": {"temperature_K": 600}, "method": {"name": "the phonons' Boltzmann equation with three-phonon, four-phonon and isotope scattering, and wave-like tunnelling between branches, on forces from r²SCAN+rVV10", "program": "The DFT code, phono3py 4.13 and FourPhonon 1.3, with our own scripts for the force constants", "known_error": "In our tests near 300 K, some in PBEsol, crystals that were too anharmonic for this method or had imaginary modes came out at 0.3 to 4 times the measured value."}, "notes": ["The crystal is taken as perfectly ordered, and any mixing of its elements on one kind of site, as in a solid solution, would usually lower the conductivity, and greatly if their masses differ widely.", "An element's sites are numbered in the order in which the structure lists them.", "Wavevectors q are in the reciprocal axes of the conventional cell.", "The remaining notes are on the crystal's structure and ground state.", "The gap in r²SCAN+rVV10 is typically 20 to 30% too narrow, by our tests."], "caution": "Some of these results are doubtful; see the notes after them.", "structure": {"cell": {"a": 4.927, "c": 24.814}, "sites": [["Ba", "2a", 0, 0, 0], ["Ba", "4e", 0, 0, 0.1758], ["Sc", "4e", 0, 0, 0.3971], ["S", "4e", 0, 0, 0.301], ["S", "8g", 0, 0.5, 0.0826]], "relaxed_in": "r²SCAN+rVV10", "starting_structure": "a calculated one from the Alexandria database"}, "values": {"conductivity_W_per_m_K": null}, "ground_state": {"method": "r²SCAN+rVV10", "program": "dft", "energy_above_hull_meV_per_atom": 55, "magnetic_order": "none"}, "notes_on_the_results": {"notes": ["The conductivity isn't settled, since at 600 K the calculated widths of its phonons are on average 9.7% of their frequencies, and we trust this perturbation theory only up to 8%. Without four-phonon scattering, whose calculated rates are unsure once they are so high, the mean width would be 5.3%. The fitted force constants give no imaginary phonon.", "The solution itself came to 1.14 W/(m K), as a mean over directions. That and the figures below may be far off, and count as no values. In our tests, crystals that were too anharmonic mostly came out at 0.4 to 0.9 times their measured conductivities, but CuI at 4 times. The force constants were fitted to the forces in 80 randomly displaced supercells, with Born charges found by perturbation theory with r²SCAN.", "By direction, the solution came to 1.35 W/(m K) in the plane of a and b, and 0.73 along c.", "The heat capacity is 1.48 MJ/(m³ K). In displacements as large as classical thermal motion's, the cubic forces are 25% of the harmonic ones. The strongest bonds set that figure, which says little of a loosely held atom. Over all the modes, most of which carry little heat, the phonons' widths are on average 9.7% of their frequencies, and would be 5.3% without four-phonon scattering. Four-phonon collisions make 18% of the scattering of those that carry the heat.", "Half of the heat is carried by phonons below 104 cm⁻¹, and nine tenths below 283, in a spectrum that reaches 426. Half is carried by free paths of over 2.8 nm, in modes that hold 3.2% of the heat capacity. Half is carried by phonons that are faster than 2.5 km/s, and half by those that live longer than 0.74 ps. These medians follow whichever modes still carry the heat, so more scattering can raise them.", "By frequency, in steps of 50 cm⁻¹ from zero, the shares of the heat are 41, 9, 4, 11, 14, 13 and 4%, with 5% above 350. By branch, counted from the lowest at each wavevector, the first 6 carry 15, 14, 13, 2, 2 and 0%, and the other 27 together 53%.", "These are the 8 modes with the largest shares of the heat on this mesh of 726 wavevectors, each with its number of equivalent wavevectors, its frequency, speed and lifetime, and their joint share: branch 3 at q = (0, 0, 1/3), ×2, 22 cm⁻¹, 4.8 km/s, 31 ps, 4.0%; branch 3 at q = (1/11, 0, 1/3), ×8, 34 cm⁻¹, 4.2 km/s, 7.3 ps, 3.6%; branch 2 at q = (1/11, 0, 1/3), ×8, 22 cm⁻¹, 2.8 km/s, 11 ps, 2.4%; branch 2 at q = (1/11, 0, 0), ×4, 19 cm⁻¹, 3.0 km/s, 14 ps, 2.3%; branch 3 at q = (1/11, 0, 0), ×4, 29 cm⁻¹, 4.3 km/s, 6.5 ps, 2.2%; branch 1 at q = (1/11, 0, 0), ×4, 14 cm⁻¹, 2.3 km/s, 20 ps, 2.0%; branch 1 at q = (1/11, 0, 1/3), ×8, 20 cm⁻¹, 2.6 km/s, 9.9 ps, 1.9%; branch 1 at q = (0, 0, 1/3), ×2, 10 cm⁻¹, 2.2 km/s, 60 ps, 1.6%. The modes nearest Γ also stand for the longer waves that the mesh misses, so their shares, and those of the lowest frequencies, depend on the mesh. The four-phonon rates are sampled at random, so the lifetime and share of a mode that is scattered mostly that way can be far off.", "It would be 22% higher without four-phonon scattering, the same with one isotope of each element, and the same by relaxation times, which treat every collision as resisting the flow. Tunnelling between modes gives 23% of it, or 0.26 W/(m K), which is left out of the shares of the heat above. Our own correction for the longest sound waves, which phono3py's mesh samples poorly, gives 7% of the conductivity. In grains of 100 nm, whose walls scatter every phonon, it is 1.04 W/(m K), or 91% as much. That includes 0.26 W/(m K) of tunnelling, which was calculated again with the walls' scattering added to the modes' widths. Of the heat in those grains, tunnelling aside, half is carried below 159 cm⁻¹ and nine tenths below 297, and the lowest three branches carry 35%. With tunnelling, the conductivity within such a grain is 1.26 W/(m K) along a, 1.26 along b and 0.58 along c. Tunnelling isn't calculated again for the mean values without four-phonon scattering and with one isotope of each element, but is held at 0.26 W/(m K).", "By the fitted force constants, the lowest optical mode at Γ is 45 cm⁻¹, moving the atoms mostly perpendicular to c, with 76% of its kinetic energy on Ba (76% on Ba2), 13% on S and 11% on Sc; and the lowest mode of the waves that double the cell, at the zone-boundary point q = (0, 0, 1), is 25 cm⁻¹, moving the atoms mostly perpendicular to c, with 64% of its kinetic energy on Ba (38% on Ba2 and 26% on Ba1), 24% on S (20% on S2) and 12% on Sc. Under 40 cm⁻¹ the fit can be off by tens of cm⁻¹, and can hide a weak instability. A mode can be low because its atoms are heavy, so these shares needn't show which atom is held most loosely.", "At 600 K its phonons are strongly damped. Heat then also shifts their frequencies, which is left out, and can change the value by a third or more.", "A separate calculation of its harmonic spectrum, by frozen waves, found no imaginary mode at its own wavevectors.", "The remaining notes are on the crystal's structure and ground state.", "The crystal lies 55 meV per atom above another structure of this formula, one from our own calculations in space group R-3c."]}, "run_times": {"this_property": ["Drawing of randomly displaced supercells: 1 s on 4 vCPUs (AMD EPYC).", "r²SCAN+rVV10 single point, 84 runs: from 8 s (33 atoms, 12 k-points) to 28 s (55 atoms, 18 k-points) on 16 vCPUs (AMD EPYC), summing to 19 min.", "r²SCAN DFPT permittivity and Born charges with their ground state (11 atoms, 100 k-points, further k-points of its own for the field's response): 26 s on 16 vCPUs (AMD EPYC).", "phono3py and FourPhonon, phonon Boltzmann transport with three-phonon scattering and randomly sampled four-phonon processes, after a fit of force constants to given forces (11 atoms, 726 three-phonon q-points): 3.8 min on 16 vCPUs (AMD EPYC).", "Together these used 6.2 vCPU-hours."]}}